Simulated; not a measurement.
{"formula": "LiGd(CN2)2", "space_group": "P2_1/m", "property": "relaxed structure and formation energy", "method": {"name": "r²SCAN", "program": "dft", "known_error": "On compounds other than oxides and halides in our tests, it missed measured formation enthalpies by 0.06 eV per atom and volumes by 1.6% on average. Its competing phases and elements may have used any of our builds. Put on one zero, their energies agreed within 0.13 meV per atom in nine of ten, but about one magnetic run in fifty ended in another state."}, "notes": ["A learned potential took the relaxation's first steps, and DFT finished it. No distortion of lower symmetry was looked for, except any that an order of spins or orbitals brings, so the crystal may be unstable against one.", "The hull is built from a list of measured and predicted phases of these elements, in the same method. Most of those were relaxed by a learned potential and then loosely by DFT, which in a few left the potential's cell as it was.", "A label such as C1 counts that element's sites, in the structure's order.", "Our list of phases has no other structure of this formula, so none was compared.", "Its gap is called direct or indirect in the zone of the magnetic cell, which is twice as large as the crystal's primitive cell and folds its bands.", "The gap in r²SCAN is typically 20 to 30% too narrow, by our tests.", "r²SCAN can choose the wrong magnetic order, or give one to a crystal that really has none."], "caution": "Some of these results are doubtful; see the notes after them.", "structure": {"cell": {"a": 5.372, "b": 3.564, "c": 9.925, "beta": 100.76}, "sites": [["Li", "2e", 0.0825, 0.25, 0.3523], ["Gd", "2e", 0.5297, 0.25, 0.8096], ["C", "2e", 0.7105, 0.25, 0.469], ["C", "2e", 0.9204, 0.25, 0.1086], ["N", "2e", 0.1476, 0.25, 0.1554], ["N", "2e", 0.6898, 0.25, 0.3423], ["N", "2e", 0.6905, 0.25, 0.0666], ["N", "2e", 0.7451, 0.25, 0.5934]], "relaxed_in": "r²SCAN", "before_relaxation": {"source": "a guess, made by putting other elements into another crystal's structure, and relaxing or resizing it with learned potentials", "space_group": "P2_1/m", "cell": {"a": 5.401, "b": 3.582, "c": 9.916, "beta": 101.22}, "sites": [["Li", "2e", 0.0814, 0.25, 0.3524], ["Gd", "2e", 0.5318, 0.25, 0.8094], ["C", "2e", 0.7119, 0.25, 0.4698], ["C", "2e", 0.9197, 0.25, 0.1087], ["N", "2e", 0.147, 0.25, 0.1553], ["N", "2e", 0.689, 0.25, 0.3426], ["N", "2e", 0.6897, 0.25, 0.0673], ["N", "2e", 0.7482, 0.25, 0.5949]]}}, "values": {"formation_energy_eV_per_atom": -0.843, "energy_above_hull_meV_per_atom": 11, "cohesive_energy_eV_per_atom": 5.84, "band_gap_eV": 3.3, "gap_is_direct": false, "least_direct_gap_eV": 3.36, "density_g_per_cm3": 4.35, "volume_Å3_per_atom": 11.67, "magnetic_order": "antiferromagnetic", "kind_of_order_is_decided_in_this_method": false, "net_moment_μB_per_formula_unit": 0.0, "dimensions_of_bonding": 3, "is_polar": false, "nearest_neighbours_Å": {"C–N": 1.21, "Li–N": 2.03, "Gd–N": 2.47}, "neighbours": {"Li": "4 N (2 at 2.03, 1 at 2.05 and 1 at 2.09 Å) and 2 C at 2.41 and 2.49 Å [2 more C at 2.61 Å]", "Gd": "8 N at 2.47 to 2.62 Å", "C1 and C2": "2 N at 1.21 to 1.24 Å (176 to 178° apart) and 1 Li at 2.41 to 2.49 Å", "N1 and N2": "1 C at 1.22 to 1.24 Å, 1 Li at 2.05 to 2.09 Å and 2 Gd at 2.47 to 2.49 Å", "N3": "1 C at 1.23 Å and 3 Gd (1 at 2.53 and 2 at 2.57 Å)", "N4": "1 C at 1.21 Å, 2 Li at 2.03 Å and 1 Gd at 2.62 Å"}, "shortest_distances_of_other_pairs_Å": {"Li–Gd": 3.37, "Li–Li": 3.56, "Gd–Gd": 3.56}, "lowest_mixture_of_other_formulas": [{"formula": "Gd2(CN2)3", "space_group": "C2/m", "share_of_atoms": 0.688, "formation_energy_eV_per_atom": -0.894, "structure_is_by_analogy": true}, {"formula": "Li2CN2", "space_group": "I4/mmm", "share_of_atoms": 0.312, "formation_energy_eV_per_atom": -0.765, "structure_is_from": "the Materials Project"}], "energy_above_that_mixture_meV_per_atom": 11}, "notes_on_the_results": {"notes": ["The lowest orders that were compared lie within 1 meV per magnetic atom of each other, so in this method the crystal would order only below about 10 K, if at all, unless other pairs of spins couple more strongly.", "Through its 4 N, Li shares edges with 2 Gd, and corners with 2 Li (Li–N–Li 122°) and 2 Gd. Through its 8 N, Gd shares faces with 2 Gd, edges with 2 Li and 2 Gd, and corners with 2 Li. That count leaves out C.", "The formation energy is relative to bcc Li, ferromagnetic hcp Gd, graphite and N₂ molecules.", "The relaxed crystal is itself among the listed phases, one built by analogy with a form of LiLaC₂N₄.", "The magnetic order is undecided, since the lowest states are too close to rank with confidence.", "The gap depends on the order: in r²SCAN and on the same k-points, another state, with a net moment of 7.0 μB per formula unit, has a gap that is 0.05 eV narrower."]}, "run_times": {"relaxation_and_ground_state": ["The learned potential PET-OMat, first guess at the structure, which DFT may not use (16 atoms): 7 s on 4 vCPUs (Intel Xeon).", "r²SCAN single point, 13 runs (spin-polarised): from 8 s (16 atoms, 36 k-points, light settings) to 29 s (32 atoms, 18 k-points, light settings) on 4 vCPUs, summing to 3.1 min.", "r²SCAN single point, 6 runs (spin-polarised): from 6 s (32 atoms, 16 k-points, light settings) to 27 s (32 atoms, 108 k-points) on 16 vCPUs (Intel Xeon), summing to 84 s.", "r²SCAN relaxation (16 atoms, 60 k-points, spin-polarised, 6 steps): 14 s on 16 vCPUs (Intel Xeon).", "r²SCAN single point with band energies, 2 runs (32 atoms, 108 k-points, spin-polarised): 36 s (bands at 114 k-points) and 54 s (bands at 25 k-points) on 16 vCPUs.", "Together these used 63 vCPU-minutes."]}}